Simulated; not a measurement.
{"material": "amorphous SiO₂/largely crystalline HfO₂ with an oxide layer of 75% Dy and 25% Sm", "family": "dipole layers between amorphous silica and largely crystalline hafnia", "design": {"dopant": "Dy", "codopant": "Sm", "share": 25}, "added_cations_1e14_per_cm2": {"Dy": 5.44, "Sm": 1.81}, "method": "Learned potentials made this structure. NEP89 quenched the two films, and PET-MAD relaxed them, and then, with every mass set to 25 u, melted the middle of the stack at 5000 K, held it at 3200 K for 4.5 ps, cooled it to 1400 K in 9 ps and then to 100 K, and relaxed it. r²SCAN in our DFT code at 500 eV (PAW, Γ point, dipole correction) then relaxed it for up to 12 steps, towards 0.12 eV/Å. Atoms tagged 0 stayed where the potentials put them, and those tagged 2 moved as one body. The undoped stacks' and crystalline oxides' values were calculated beforehand in our DFT code, with the same PAW files. A threshold shift is the vacuum step of a blank, which is the same stack with a layer of HfO₂, less this stack's. The learned potential is poor for open 4f shells, so it melted Y in place of Dy, and only the DFT relaxation tells the two apart. There Dy is trivalent, with its 4f electrons held in the core, so their levels are left out of the gap. The learned potential is poor for open 4f shells, so it melted Y in place of Sm, and only the DFT relaxation tells the two apart. There Sm is trivalent, with its 4f electrons held in the core, so their levels are left out of the gap.", "check_against_measurements": "This method missed its check: for six elements, differences between mean shifts were 0.32 V off, where 0.25 was allowed and predicting no change gives 0.44. That supports a large change's direction, and not its size. The other quantities are unchecked. Measured with Dy alone, in other stacks: about −0.25 V from a 1 nm cap, of which an unknown share reached the interface (Van Elshocht et al., Journal of Vacuum Science and Technology B 27, 209, 2009). No measured shift was compared for Sm.", "limits": "There is no silicon channel, gate metal or fixed charge, and the layer was put at the interface by hand. The potentials have no explicit long-range electrostatics. PET-MAD's energies favour large dipoles more than r²SCAN's do, so it probably exaggerates differences between layers. The slab's free faces can set its gap. The melt's height is fixed by an assumed volume for each oxide, which the added thickness mostly repeats.", "note": "This is one small glass. Its step scatters from glass to glass by 0.6 to 1.2 V, depending on the layer, so only the mean of many is a prediction. A state's shares are as our DFT code divides it among the atoms, and another division would give other shares.", "caution": "Some of these results are doubtful; see the notes after them.", "zero_of_the_shifts": "The blank only adds HfO₂ to HfO₂, which should shift nothing, yet its vacuum step lies 0.26 ± 0.05 V from that of the stack with no layer, for an unknown cause. So the zero of these shifts is unsure by about that much, and those from the blank were mostly more negative than the measured ones.", "threshold_shift_of_all_cells_V": {"mean": -0.396, "standard_error": 0.062, "cells": 128, "mean_from_the_stack_with_no_layer": -0.131}, "r2SCAN": {"vacuum_step_hafnia_less_silica_eV": -1.414, "slab_gap_eV": 4.499, "highest_filled_state_shares": {"Si": 0.0, "O": 0.95, "Hf": 0.03, "Sm": 0.01, "Dy": 0.01}, "lowest_empty_state_shares": {"Si": 0.0, "O": 0.43, "Hf": 0.52, "Sm": 0.04, "Dy": 0.01}, "threshold_shift_V": -0.066, "largest_force_left_eV_per_angstrom": 0.11, "dopants": {"Dy": {"effective_coordination_number": 5.43, "oxygen_bond_angstrom": 2.255, "share_of_its_oxygens_on_Si": 0.46, "share_of_its_oxygens_on_Hf": 0.58}, "Sm": {"effective_coordination_number": 5.96, "oxygen_bond_angstrom": 2.301, "share_of_its_oxygens_on_Si": 0.23, "share_of_its_oxygens_on_Hf": 0.69}}, "Si_O_Si_bridges": 42, "oxygens_on_one_Si": 12, "O_O_bonds": 0}, "structure_from_the_learned_potentials": {"cell_angstrom": [10.5, 10.5, 29.0], "elements": "Si O Si O O O O O O Si O O Si O O O Si O O O Si O O O Si O O O O O Si O Si Si Si Si Si Si O O O O O Si Si O O O Si O O Si O Si Si O O Si O Si O O O O Si O O O O O Si O O Hf O O O O O O O O Hf Hf O Hf O O Hf O O O O O O O O O Hf Hf Hf Hf Hf Hf Hf O Hf O O O O O Hf Hf Hf Hf O O O Hf O O O Hf O O O Hf O O O O O Hf Hf O O O O Hf O Hf O O O Sm O Dy O O O O Dy O O O Sm Dy Dy Dy O Dy O O", "tags": "00101001100001000111111100000101000011100011011011010110011001000110111021122122111211212121211222121211122111121121221122221122221212211212122111111111111111111111", "positions_angstrom": [[4.132, 8.754, 5.761], [2.688, 8.373, 5.059], [2.705, 9.973, 13.076], [7.721, 10.191, 6.122], [0.279, 3.31, 18.179], [3.812, 10.216, 6.369], [1.936, 1.716, 5.88], [4.2, 2.72, 10.042], [5.294, 8.324, 11.312], [5.612, 3.394, 6.473], [0.353, 2.418, 7.969], [10.269, 0.332, 6.475], [8.254, 7.881, 8.296], [9.461, 2.899, 10.148], [8.756, 3.938, 7.732], [3.432, 5.638, 8.179], [9.342, 2.672, 8.563], [10.196, 5.131, 11.375], [8.248, 7.247, 15.463], [6.63, 3.042, 10.671], [4.036, 9.0, 10.598], [5.199, 5.158, 10.286], [7.806, 6.948, 13.025], [1.494, 6.417, 9.968], [0.407, 1.832, 6.431], [3.043, 1.366, 8.149], [9.001, 9.326, 8.279], [4.945, 4.82, 6.05], [0.233, 7.231, 5.381], [0.222, 7.659, 12.113], [9.237, 6.753, 5.819], [3.51, 7.983, 9.465], [8.638, 3.799, 6.105], [2.546, 6.866, 8.804], [3.883, 5.871, 6.624], [1.753, 7.31, 5.906], [0.837, 6.308, 11.462], [6.8, 3.322, 12.268], [2.819, 9.193, 11.676], [9.83, 2.774, 5.604], [2.514, 5.866, 5.729], [5.71, 3.415, 8.077], [8.442, 3.454, 12.512], [2.015, 2.23, 12.043], [7.04, 8.724, 5.903], [6.308, 4.854, 12.649], [2.407, 1.044, 13.052], [8.46, 1.379, 8.085], [5.448, 3.671, 9.682], [0.489, 2.813, 12.372], [4.424, 7.41, 6.649], [0.256, 8.305, 13.627], [5.634, 8.903, 5.099], [8.012, 8.125, 14.113], [9.77, 3.584, 11.568], [9.16, 6.843, 7.442], [8.917, 5.226, 5.391], [3.412, 1.371, 9.688], [8.046, 7.306, 9.743], [3.354, 1.25, 6.58], [6.888, 8.104, 7.425], [9.876, 4.984, 14.502], [7.098, 3.296, 5.808], [4.581, 2.198, 6.069], [8.854, 0.055, 7.235], [2.949, 3.432, 12.51], [6.134, 2.486, 13.453], [1.863, 7.658, 7.526], [9.308, 9.048, 13.8], [4.247, 0.023, 10.037], [5.098, 8.553, 14.304], [8.114, 7.74, 5.156], [9.184, 1.499, 23.886], [7.092, 5.119, 18.072], [5.687, 10.0, 18.121], [6.374, 1.496, 23.937], [9.184, 5.001, 23.884], [8.123, 8.493, 20.306], [1.444, 3.248, 22.125], [3.94, 8.497, 23.888], [5.368, 1.753, 19.471], [8.09, 5.047, 20.138], [6.908, 8.429, 18.677], [10.479, 10.246, 23.513], [8.245, 6.891, 18.275], [4.1, 3.274, 19.837], [3.935, 1.504, 23.882], [0.036, 1.506, 19.956], [7.812, 1.498, 22.414], [5.366, 4.823, 19.445], [3.976, 6.747, 21.928], [0.135, 5.014, 19.969], [9.19, 8.499, 23.887], [0.526, 7.321, 14.865], [5.476, 8.275, 20.076], [3.932, 5.001, 23.888], [6.374, 4.997, 23.938], [3.969, 3.254, 21.928], [9.512, 6.711, 19.866], [5.229, 6.748, 23.513], [4.398, 0.004, 16.558], [2.563, 4.999, 22.412], [9.397, 3.228, 19.74], [1.551, 4.908, 18.445], [4.314, 6.636, 19.724], [6.695, 3.248, 22.124], [10.481, 6.748, 23.509], [1.332, 5.135, 16.386], [0.164, 8.436, 20.11], [8.047, 1.407, 20.242], [5.934, 4.717, 16.249], [9.221, 3.247, 21.93], [10.03, 6.212, 16.227], [6.952, 1.312, 18.356], [7.811, 4.998, 22.413], [1.581, 8.469, 18.653], [9.224, 10.246, 21.929], [1.125, 4.998, 23.935], [3.631, 4.726, 14.711], [9.546, 10.246, 19.808], [1.124, 1.497, 23.941], [6.381, 8.499, 23.939], [6.698, 10.247, 22.121], [5.224, 3.248, 23.511], [4.686, 8.557, 15.902], [8.176, 10.147, 18.277], [6.7, 6.749, 22.127], [5.232, 10.246, 23.512], [1.448, 10.248, 22.125], [3.974, 10.245, 21.93], [2.842, 8.406, 20.214], [9.224, 6.749, 21.927], [2.84, 1.542, 20.226], [2.567, 8.499, 22.414], [2.56, 1.498, 22.414], [3.009, 6.722, 18.114], [2.858, 5.06, 20.244], [1.45, 6.75, 22.119], [5.924, 1.439, 16.542], [10.475, 3.247, 23.514], [7.808, 3.136, 18.339], [7.816, 8.498, 22.415], [1.131, 8.496, 23.936], [2.977, 3.43, 18.189], [8.533, 4.946, 16.657], [1.429, 4.462, 14.268], [2.051, 1.577, 10.568], [1.583, 1.523, 18.355], [0.38, 6.831, 18.098], [4.774, 7.032, 13.91], [1.951, 5.864, 12.552], [6.646, 9.022, 14.182], [4.071, 5.307, 12.535], [3.024, 10.043, 17.978], [3.317, 1.489, 15.894], [1.442, 9.375, 13.83], [4.289, 10.219, 19.838], [4.876, 2.903, 15.228], [4.294, 6.276, 16.211], [6.689, 6.726, 11.156], [0.46, 10.081, 18.232], [7.746, 5.142, 14.53], [4.144, 9.807, 13.845], [5.716, 6.829, 17.969]]}, "structure_after_r2SCAN": {"cell_angstrom": [10.5, 10.5, 29.0], "elements": "Si O Si O O O O O O Si O O Si O O O Si O O O Si O O O Si O O O O O Si O Si Si Si Si Si Si O O O O O Si Si O O O Si O O Si O Si Si O O Si O Si O O O O Si O O O O O Si O O Hf O O O O O O O O Hf Hf O Hf O O Hf O O O O O O O O O Hf Hf Hf Hf Hf Hf Hf O Hf O O O O O Hf Hf Hf Hf O O O Hf O O O Hf O O O Hf O O O O O Hf Hf O O O O Hf O Hf O O O Sm O Dy O O O O Dy O O O Sm Dy Dy Dy O Dy O O", "tags": "00101001100001000111111100000101000011100011011011010110011001000110111021122122111211212121211222121211122111121121221122221122221212211212122111111111111111111111", "positions_angstrom": [[4.132, 8.754, 5.761], [2.688, 8.373, 5.059], [2.787, 9.741, 13.124], [7.721, 10.191, 6.122], [0.59, 2.684, 17.974], [3.812, 10.216, 6.369], [1.936, 1.716, 5.88], [4.219, 2.652, 10.06], [5.462, 8.407, 11.234], [5.612, 3.394, 6.473], [0.353, 2.418, 7.969], [10.269, 0.332, 6.475], [8.254, 7.881, 8.296], [9.464, 2.816, 10.14], [8.756, 3.938, 7.732], [3.432, 5.638, 8.179], [9.342, 2.672, 8.563], [10.31, 4.948, 11.371], [8.225, 6.912, 15.446], [6.702, 2.906, 10.567], [4.135, 8.956, 10.564], [5.236, 5.051, 10.303], [7.971, 6.718, 12.957], [1.516, 6.4, 9.988], [0.407, 1.832, 6.431], [3.043, 1.366, 8.149], [9.001, 9.326, 8.279], [4.945, 4.82, 6.05], [0.233, 7.231, 5.381], [0.349, 7.421, 12.285], [9.237, 6.753, 5.819], [3.564, 7.938, 9.455], [8.638, 3.799, 6.105], [2.546, 6.866, 8.804], [3.883, 5.871, 6.624], [1.753, 7.31, 5.906], [0.946, 6.135, 11.502], [6.87, 3.078, 12.179], [2.936, 9.076, 11.682], [9.83, 2.774, 5.604], [2.514, 5.866, 5.729], [5.71, 3.415, 8.077], [8.507, 3.232, 12.505], [2.006, 1.923, 12.022], [7.04, 8.724, 5.903], [6.411, 4.593, 12.604], [2.339, 0.778, 13.101], [8.46, 1.379, 8.085], [5.483, 3.581, 9.67], [0.498, 2.546, 12.329], [4.424, 7.41, 6.649], [0.377, 8.048, 13.801], [5.634, 8.903, 5.099], [8.115, 7.841, 14.106], [9.832, 3.425, 11.567], [9.16, 6.843, 7.442], [8.917, 5.226, 5.391], [3.454, 1.293, 9.669], [7.993, 7.276, 9.728], [3.354, 1.25, 6.58], [6.888, 8.104, 7.425], [10.038, 4.923, 14.31], [7.098, 3.296, 5.808], [4.581, 2.198, 6.069], [8.854, 0.055, 7.235], [2.986, 3.081, 12.467], [6.14, 2.154, 13.249], [1.863, 7.658, 7.526], [9.42, 8.787, 13.935], [4.312, -0.034, 9.973], [5.217, 8.194, 14.048], [8.114, 7.74, 5.156], [9.501, 0.88, 23.676], [7.397, 4.507, 17.894], [6.048, 9.384, 17.778], [6.692, 0.877, 23.726], [9.502, 4.382, 23.674], [8.45, 7.863, 20.067], [1.762, 2.628, 21.915], [4.257, 7.878, 23.677], [5.698, 1.214, 19.144], [8.387, 4.472, 19.901], [7.266, 7.832, 18.404], [10.796, 9.626, 23.303], [8.67, 6.29, 18.006], [4.391, 2.684, 19.611], [4.252, 0.884, 23.672], [0.374, 0.906, 19.745], [8.129, 0.879, 22.203], [5.669, 4.231, 19.244], [4.293, 6.127, 21.717], [0.425, 4.38, 19.795], [9.507, 7.88, 23.677], [0.619, 7.155, 15.11], [5.846, 7.663, 19.826], [4.249, 4.382, 23.678], [6.691, 4.378, 23.728], [4.286, 2.635, 21.717], [9.855, 6.133, 19.692], [5.546, 6.128, 23.303], [4.665, -0.523, 16.295], [2.88, 4.38, 22.201], [9.718, 2.59, 19.528], [1.816, 4.308, 18.266], [4.638, 6.042, 19.536], [7.012, 2.629, 21.914], [10.798, 6.129, 23.299], [1.361, 4.646, 16.301], [0.504, 7.883, 19.962], [8.355, 0.796, 20.01], [6.153, 4.164, 16.09], [9.538, 2.627, 21.72], [10.121, 5.832, 16.235], [7.281, 0.726, 18.045], [8.129, 4.379, 22.203], [1.903, 7.893, 18.473], [9.541, 9.627, 21.719], [1.442, 4.379, 23.724], [3.822, 4.362, 14.623], [9.872, 9.66, 19.594], [1.441, 0.878, 23.73], [6.698, 7.88, 23.729], [7.015, 9.628, 21.911], [5.541, 2.629, 23.301], [4.84, 7.978, 15.64], [8.517, 9.56, 18.044], [7.017, 6.13, 21.916], [5.549, 9.627, 23.301], [1.765, 9.629, 21.915], [4.291, 9.625, 21.72], [3.184, 7.772, 20.014], [9.541, 6.13, 21.717], [3.157, 0.968, 19.982], [2.884, 7.88, 22.203], [2.878, 0.879, 22.204], [3.343, 6.107, 17.908], [3.17, 4.458, 20.054], [1.768, 6.13, 21.909], [6.17, 0.929, 16.288], [10.792, 2.627, 23.303], [8.152, 2.534, 18.095], [8.133, 7.879, 22.204], [1.448, 7.877, 23.726], [3.289, 2.896, 17.956], [8.734, 4.383, 16.388], [1.528, 4.057, 14.193], [2.078, 1.334, 10.539], [1.938, 0.92, 18.063], [0.718, 6.264, 18.044], [4.937, 6.772, 13.392], [2.1, 5.599, 12.492], [6.746, 8.747, 14.064], [4.164, 4.894, 12.416], [3.345, 9.409, 17.738], [3.49, 0.994, 15.924], [1.622, 9.06, 13.952], [4.666, 9.64, 19.596], [5.022, 2.473, 15.132], [4.604, 5.805, 16.092], [6.679, 6.66, 11.193], [0.78, 9.488, 18.036], [7.915, 4.848, 14.362], [4.26, 9.561, 13.879], [6.078, 6.235, 17.77]]}, "notes_on_the_results": {"known_limit": "Where our DFT code holds a lanthanide's 4f shell in the core, it uses pslibrary's PAW files with an added f projector. That projector was set by agreement with VASP, so a repeat in VASP isn't wholly independent. "}, "run_times": ["melt and quench of 2 cells with the learned potential PET-MAD, 64 runs (164 atoms): 2,102 to 5,793 s each on 4 vCPUs (AMD EPYC, Intel Xeon).", "r²SCAN relaxation in our DFT code, 128 runs (164 atoms): 162 to 1,256 s each on 16 vCPUs (AMD EPYC, Intel Xeon).", "HSE06 single point in our DFT code, 4 runs (164 atoms): 432 to 1,277 s each on 16 vCPUs (AMD EPYC, Intel Xeon)."]}